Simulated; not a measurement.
{"material": "amorphous Ca₀.₈Si₀.₂O₁.₀₃N₀.₁₁ on 4H-SiC", "family": "amorphous insulators on GaN and silicon carbide", "design": {"channel": "4H-SiC", "host": "Ca", "guest": "Si", "share": 0.2, "nitrogen": 0.1}, "what": "one periodic stack of amorphous Ca₀.₈Si₀.₂O₁.₀₃N₀.₁₁ and 4H-SiC(0001), with two interfaces", "formula": "Ca40C120H24N6O63Si130", "method": "Quenched from the melt with the learned potential PET-MAD, and partly relaxed in r²SCAN with the channel's inner planes held. The barriers use this stack's line-up, HSE06 edges for the channel, and dielectric-dependent PBE0 edges for the vibrating glass. The channel is two mirrored halves, whose backs are capped with hydrogen and face each other across a gap.", "check_against_measurements": {"summary": "Barriers for holes were compared with 18 photoemission values from three groups, mostly of simple oxides on GaN. A change of insulator within one group's values was 0.63 eV off, against 1.03 eV for predicting no change, but among the metal oxides alone it was hardly better than predicting no change. Barriers for electrons failed the same check (1.6 eV off, no better than no change), and oxynitrides, the interface's own dipole and the other properties are unchecked.", "properties": {"barrier for holes": {"bar": "missed, with an error in a change of 0.63 eV, where 0.5 was allowed and predicting no change gives 1.03", "least_change_taken_as_resolved": "0.65 eV"}}, "failed": {"barrier for electrons": "an error in a change of 1.63 eV, against a bar of 0.50 and 1.60 for predicting no change"}}, "caveats": ["By our own rule, a cell is partly crystallised if its cations' strongest Bragg peak is over half a perfect crystal's. Glassy ones have 0.15 to 0.4 of it, and some lie between.", "The hybrid's gaps of these glasses can miss those of real films by about 2 eV either way. Silica's is 9.9 eV against a measured 8.9 (Afanas'ev and Stesmans, 2000), and MgO's barriers on GaN are 2.3 eV for holes and 0.1 for electrons, against a measured 1.2 and 2.8 (Supardan and colleagues, 2019)."], "caution": "Some of these results are doubtful; see the notes after them.", "quench_ps": 13.8, "partly_crystallised": false, "strongest_bragg_peak_of_the_cations": 0.23, "barriers_ev": {"electrons": -0.97, "holes": 2.265}, "r2scan_gap_at_one_k_point_ev": 0.085, "largest_force_left_ev_angstrom": 0.075, "structure_from_learned_potential": {"lattice_angstrom": [[9.228, 5.328, 0.0], [-9.228, 5.328, 0.0], [0.0, 0.0, 50.577]], "sites_fractional": [["Si", 0.003, 0.5045, 0.5429], ["Si", 0.1717, 0.8406, 0.5409], ["Si", 0.0048, 0.004, 0.5395], ["Si", 0.1686, 0.3376, 0.5433], ["Si", 0.337, 0.6683, 0.5417], ["Si", 0.337, 0.171, 0.5423], ["Si", 0.5067, 0.5052, 0.5428], ["Si", 0.6682, 0.8338, 0.543], ["Si", 0.5039, 0.0049, 0.5421], ["Si", 0.6721, 0.3351, 0.5428], ["Si", 0.841, 0.6742, 0.5425], ["Si", 0.8376, 0.1627, 0.5427], ["C", 0.1694, 0.6709, 0.53], ["C", 0.3375, 0.0048, 0.529], ["C", 0.1709, 0.1724, 0.5291], ["C", 0.3373, 0.5015, 0.5297], ["C", 0.5031, 0.8365, 0.5297], ["C", 0.5047, 0.3359, 0.5303], ["C", 0.6716, 0.6699, 0.5298], ["C", 0.8352, 0.998, 0.529], ["C", 0.672, 0.1692, 0.5298], ["C", 0.8363, 0.5037, 0.5301], ["C", 0.0049, 0.837, 0.5283], ["C", 0.0018, 0.3361, 0.5302], ["Si", 0.1669, 0.6673, 0.4923], ["Si", 0.334, 0.0008, 0.492], ["Si", 0.1676, 0.1683, 0.4921], ["Si", 0.334, 0.4999, 0.4925], ["Si", 0.5007, 0.8339, 0.4924], ["Si", 0.5007, 0.3337, 0.4926], ["Si", 0.6673, 0.6672, 0.4925], ["Si", 0.8331, 0.9994, 0.492], ["Si", 0.6677, 0.1673, 0.4925], ["Si", 0.8335, 0.5003, 0.4926], ["Si", 0.0005, 0.8335, 0.4916], ["Si", 0.0002, 0.3338, 0.4927], ["C", 0.1667, 0.5, 0.4797], ["C", 0.3333, 0.8333, 0.4797], ["C", 0.1667, 1.0, 0.4797], ["C", 0.3333, 0.3333, 0.4797], ["C", 0.5, 0.6667, 0.4797], ["C", 0.5, 0.1667, 0.4797], ["C", 0.6667, 0.5, 0.4797], ["C", 0.8333, 0.8333, 0.4797], ["C", 0.6667, 1.0, 0.4797], ["C", 0.8333, 0.3333, 0.4797], ["C", 0.0, 0.6667, 0.4797], ["C", 0.0, 0.1667, 0.4797], ["Si", 0.1667, 0.5, 0.4423], ["Si", 0.3333, 0.8333, 0.4423], ["Si", 0.1667, 1.0, 0.4423], ["Si", 0.3333, 0.3333, 0.4423], ["Si", 0.5, 0.6667, 0.4423], ["Si", 0.5, 0.1667, 0.4423], ["Si", 0.6667, 0.5, 0.4423], ["Si", 0.8333, 0.8333, 0.4423], ["Si", 0.6667, 1.0, 0.4423], ["Si", 0.8333, 0.3333, 0.4423], ["Si", 0.0, 0.6667, 0.4423], ["Si", 0.0, 0.1667, 0.4423], ["C", 0.1667, 0.6667, 0.4298], ["C", 0.3333, 0.0, 0.4298], ["C", 0.1667, 0.1667, 0.4298], ["C", 0.3333, 0.5, 0.4298], ["C", 0.5, 0.8333, 0.4298], ["C", 0.5, 0.3333, 0.4298], ["C", 0.6667, 0.6667, 0.4298], ["C", 0.8333, 0.0, 0.4298], ["C", 0.6667, 0.1667, 0.4298], ["C", 0.8333, 0.5, 0.4298], ["C", 0.0, 0.8333, 0.4298], ["C", 0.0, 0.3333, 0.4298], ["Si", 0.1667, 0.6667, 0.3925], ["Si", 0.3333, 0.0, 0.3925], ["Si", 0.1667, 0.1667, 0.3925], ["Si", 0.3333, 0.5, 0.3925], ["Si", 0.5, 0.8333, 0.3925], ["Si", 0.5, 0.3333, 0.3925], ["Si", 0.6667, 0.6667, 0.3925], ["Si", 0.8333, 0.0, 0.3925], ["Si", 0.6667, 0.1667, 0.3925], ["Si", 0.8333, 0.5, 0.3925], ["Si", 0.0, 0.8333, 0.3925], ["Si", 0.0, 0.3333, 0.3925], ["C", 1.0, 0.5, 0.3801], ["C", 0.1667, 0.8333, 0.3801], ["C", 0.0, 0.0, 0.3801], ["C", 0.1667, 0.3333, 0.3801], ["C", 0.3333, 0.6667, 0.3801], ["C", 0.3333, 0.1667, 0.3801], ["C", 0.5, 0.5, 0.3801], ["C", 0.6667, 0.8333, 0.3801], ["C", 0.5, 1.0, 0.3801], ["C", 0.6667, 0.3333, 0.3801], ["C", 0.8333, 0.6667, 0.3801], ["C", 0.8333, 0.1667, 0.3801], ["Si", 1.0, 0.5, 0.3427], ["Si", 0.1667, 0.8333, 0.3427], ["Si", 0.0, 0.0, 0.3427], ["Si", 0.1667, 0.3333, 0.3427], ["Si", 0.3333, 0.6667, 0.3427], ["Si", 0.3333, 0.1667, 0.3427], ["Si", 0.5, 0.5, 0.3427], ["Si", 0.6667, 0.8333, 0.3427], ["Si", 0.5, 1.0, 0.3427], ["Si", 0.6667, 0.3333, 0.3427], ["Si", 0.8333, 0.6667, 0.3427], ["Si", 0.8333, 0.1667, 0.3427], ["C", 0.1667, 0.6667, 0.3302], ["C", 0.3333, 0.0, 0.3302], ["C", 0.1667, 0.1667, 0.3302], ["C", 0.3333, 0.5, 0.3302], ["C", 0.5, 0.8333, 0.3302], ["C", 0.5, 0.3333, 0.3302], ["C", 0.6667, 0.6667, 0.3302], ["C", 0.8333, 0.0, 0.3302], ["C", 0.6667, 0.1667, 0.3302], ["C", 0.8333, 0.5, 0.3302], ["C", 0.0, 0.8333, 0.3302], ["C", 0.0, 0.3333, 0.3302], ["H", 0.1667, 0.6667, 0.3091], ["H", 0.3333, 0.0, 0.3091], ["H", 0.1667, 0.1667, 0.3091], ["H", 0.3333, 0.5, 0.3091], ["H", 0.5, 0.8333, 0.3091], ["H", 0.5, 0.3333, 0.3091], ["H", 0.6667, 0.6667, 0.3091], ["H", 0.8333, 0.0, 0.3091], ["H", 0.6667, 0.1667, 0.3091], ["H", 0.8333, 0.5, 0.3091], ["H", 0.0, 0.8333, 0.3091], ["H", 0.0, 0.3333, 0.3091], ["Si", 0.9952, 0.4992, 0.9992], ["Si", 0.1644, 0.8342, 0.0017], ["Si", 0.0045, 0.0027, 0.9972], ["Si", 0.1606, 0.3289, 0.9949], ["Si", 0.3308, 0.6658, 0.0008], ["Si", 0.3411, 0.1682, 0.9986], ["Si", 0.4965, 0.5027, 0.9986], ["Si", 0.6696, 0.8386, 0.9986], ["Si", 0.4943, 0.9953, 0.0014], ["Si", 0.6658, 0.3402, 0.0015], ["Si", 0.8343, 0.6731, 0.0014], ["Si", 0.8272, 0.1705, 0.9975], ["C", 0.1633, 0.6655, 0.0123], ["C", 0.3317, 0.999, 0.0133], ["C", 0.1701, 0.1673, 0.0106], ["C", 0.3284, 0.4986, 0.0113], ["C", 0.4998, 0.8324, 0.0126], ["C", 0.4998, 0.338, 0.0124], ["C", 0.6646, 0.6699, 0.0123], ["C", 0.8366, 0.0059, 0.0106], ["C", 0.6606, 0.1671, 0.0118], ["C", 0.8335, 0.5032, 0.0136], ["C", 0.0014, 0.8385, 0.0128], ["C", 0.996, 0.3335, 0.0108], ["Si", 0.1656, 0.6656, 0.0499], ["Si", 0.3329, 0.0002, 0.0502], ["Si", 0.1671, 0.167, 0.0483], ["Si", 0.332, 0.499, 0.0489], ["Si", 0.5003, 0.8327, 0.0499], ["Si", 0.4995, 0.3344, 0.0496], ["Si", 0.6657, 0.6672, 0.0494], ["Si", 0.8349, 0.0016, 0.0487], ["Si", 0.6659, 0.1667, 0.0496], ["Si", 0.8335, 0.5003, 0.0502], ["Si", 0.0005, 0.8352, 0.0499], ["Si", 0.9996, 0.333, 0.0486], ["C", 0.1667, 0.5, 0.0621], ["C", 0.3333, 0.8333, 0.0621], ["C", 0.1667, 1.0, 0.0621], ["C", 0.3333, 0.3333, 0.0621], ["C", 0.5, 0.6667, 0.0621], ["C", 0.5, 0.1667, 0.0621], ["C", 0.6667, 0.5, 0.0621], ["C", 0.8333, 0.8333, 0.0621], ["C", 0.6667, 1.0, 0.0621], ["C", 0.8333, 0.3333, 0.0621], ["C", 0.0, 0.6667, 0.0621], ["C", 0.0, 0.1667, 0.0621], ["Si", 0.1667, 0.5, 0.0996], ["Si", 0.3333, 0.8333, 0.0996], ["Si", 0.1667, 1.0, 0.0996], ["Si", 0.3333, 0.3333, 0.0996], ["Si", 0.5, 0.6667, 0.0996], ["Si", 0.5, 0.1667, 0.0996], ["Si", 0.6667, 0.5, 0.0996], ["Si", 0.8333, 0.8333, 0.0996], ["Si", 0.6667, 1.0, 0.0996], ["Si", 0.8333, 0.3333, 0.0996], ["Si", 0.0, 0.6667, 0.0996], ["Si", 0.0, 0.1667, 0.0996], ["C", 0.1667, 0.6667, 0.112], ["C", 0.3333, 0.0, 0.112], ["C", 0.1667, 0.1667, 0.112], ["C", 0.3333, 0.5, 0.112], ["C", 0.5, 0.8333, 0.112], ["C", 0.5, 0.3333, 0.112], ["C", 0.6667, 0.6667, 0.112], ["C", 0.8333, 0.0, 0.112], ["C", 0.6667, 0.1667, 0.112], ["C", 0.8333, 0.5, 0.112], ["C", 0.0, 0.8333, 0.112], ["C", 0.0, 0.3333, 0.112], ["Si", 0.1667, 0.6667, 0.1494], ["Si", 0.3333, 0.0, 0.1494], ["Si", 0.1667, 0.1667, 0.1494], ["Si", 0.3333, 0.5, 0.1494], ["Si", 0.5, 0.8333, 0.1494], ["Si", 0.5, 0.3333, 0.1494], ["Si", 0.6667, 0.6667, 0.1494], ["Si", 0.8333, 0.0, 0.1494], ["Si", 0.6667, 0.1667, 0.1494], ["Si", 0.8333, 0.5, 0.1494], ["Si", 0.0, 0.8333, 0.1494], ["Si", 0.0, 0.3333, 0.1494], ["C", 1.0, 0.5, 0.1617], ["C", 0.1667, 0.8333, 0.1617], ["C", 0.0, 0.0, 0.1617], ["C", 0.1667, 0.3333, 0.1617], ["C", 0.3333, 0.6667, 0.1617], ["C", 0.3333, 0.1667, 0.1617], ["C", 0.5, 0.5, 0.1617], ["C", 0.6667, 0.8333, 0.1617], ["C", 0.5, 1.0, 0.1617], ["C", 0.6667, 0.3333, 0.1617], ["C", 0.8333, 0.6667, 0.1617], ["C", 0.8333, 0.1667, 0.1617], ["Si", 1.0, 0.5, 0.1991], ["Si", 0.1667, 0.8333, 0.1991], ["Si", 0.0, 0.0, 0.1991], ["Si", 0.1667, 0.3333, 0.1991], ["Si", 0.3333, 0.6667, 0.1991], ["Si", 0.3333, 0.1667, 0.1991], ["Si", 0.5, 0.5, 0.1991], ["Si", 0.6667, 0.8333, 0.1991], ["Si", 0.5, 1.0, 0.1991], ["Si", 0.6667, 0.3333, 0.1991], ["Si", 0.8333, 0.6667, 0.1991], ["Si", 0.8333, 0.1667, 0.1991], ["C", 0.1667, 0.6667, 0.2116], ["C", 0.3333, 0.0, 0.2116], ["C", 0.1667, 0.1667, 0.2116], ["C", 0.3333, 0.5, 0.2116], ["C", 0.5, 0.8333, 0.2116], ["C", 0.5, 0.3333, 0.2116], ["C", 0.6667, 0.6667, 0.2116], ["C", 0.8333, 0.0, 0.2116], ["C", 0.6667, 0.1667, 0.2116], ["C", 0.8333, 0.5, 0.2116], ["C", 0.0, 0.8333, 0.2116], ["C", 0.0, 0.3333, 0.2116], ["H", 0.1667, 0.6667, 0.2328], ["H", 0.3333, 0.0, 0.2328], ["H", 0.1667, 0.1667, 0.2328], ["H", 0.3333, 0.5, 0.2328], ["H", 0.5, 0.8333, 0.2328], ["H", 0.5, 0.3333, 0.2328], ["H", 0.6667, 0.6667, 0.2328], ["H", 0.8333, 0.0, 0.2328], ["H", 0.6667, 0.1667, 0.2328], ["H", 0.8333, 0.5, 0.2328], ["H", 0.0, 0.8333, 0.2328], ["H", 0.0, 0.3333, 0.2328], ["O", 0.8427, 0.1427, 0.5741], ["Si", 0.9966, 0.3108, 0.856], ["O", 0.6591, 0.0284, 0.6815], ["Ca", 0.8494, 0.3064, 0.5981], ["O", 0.6851, 0.3655, 0.9684], ["O", 0.6734, 0.833, 0.8621], ["Ca", 0.5091, 0.171, 0.6032], ["Ca", 0.3173, 0.503, 0.9392], ["O", 0.3483, 0.9451, 0.7214], ["Ca", 0.0322, 0.7024, 0.606], ["Ca", 0.1282, 0.589, 0.6595], ["N", 0.8441, 0.6728, 0.9682], ["Ca", 0.015, 0.8191, 0.9346], ["Ca", 0.2013, 0.0351, 0.7067], ["N", 0.1502, 0.3193, 0.9622], ["O", 0.0036, 0.2808, 0.8872], ["O", 0.4528, 0.8339, 0.8048], ["Ca", 0.5646, 0.4158, 0.8992], ["Ca", 0.5261, 0.3692, 0.6754], ["Ca", 0.6846, 0.9729, 0.823], ["N", 0.3228, 0.1596, 0.5766], ["O", 0.8401, 0.2154, 0.737], ["Si", 0.3878, 0.8957, 0.8278], ["Ca", 0.5953, 0.1293, 0.717], ["O", 0.021, 0.6997, 0.8831], ["Ca", 0.4246, 0.5821, 0.861], ["O", 0.6602, 0.2689, 0.9017], ["N", 0.5161, 0.0471, 0.8423], ["O", 0.6645, 0.8317, 0.5751], ["Si", 0.3214, 0.8288, 0.9559], ["O", 0.5859, 0.8494, 0.6408], ["Ca", 0.9058, 0.121, 0.7], ["O", 0.3746, 0.1624, 0.9675], ["Ca", 0.5485, 0.6193, 0.6412], ["O", 0.9704, 0.5046, 0.9661], ["O", 0.8049, 0.5337, 0.9261], ["O", 0.2785, 0.9371, 0.807], ["O", 0.9452, 0.4822, 0.6306], ["O", 0.5942, 0.0703, 0.7614], ["O", 0.0057, 0.5133, 0.5753], ["O", 0.9148, 0.4048, 0.8537], ["O", 0.9718, 0.9572, 0.7112], ["O", 0.4916, 0.5078, 0.9666], ["O", 0.8948, 0.1537, 0.8404], ["Ca", 0.2197, 0.174, 0.9416], ["Ca", 0.3705, 0.8899, 0.768], ["Ca", 0.9324, 0.4456, 0.721], ["O", 0.3423, 0.3499, 0.9111], ["Si", 0.827, 0.518, 0.9574], ["O", 0.1572, 0.3809, 0.8421], ["Ca", 0.9215, 0.8357, 0.6666], ["O", 0.6616, 0.9708, 0.9069], ["Ca", 0.0595, 0.1907, 0.8094], ["O", 0.2689, 0.4429, 0.6385], ["O", 0.8366, 0.0632, 0.7815], ["O", 0.4692, 0.9662, 0.9683], ["O", 0.0108, 0.8254, 0.8285], ["O", 0.3242, 0.6855, 0.9675], ["O", 0.6752, 0.1239, 0.6326], ["O", 0.1693, 0.866, 0.5741], ["Ca", 0.3478, 0.3571, 0.6002], ["Ca", 0.4537, 0.2241, 0.8344], ["O", 0.3049, 0.8305, 0.9249], ["O", 0.1701, 0.3449, 0.5755], ["Ca", 0.9072, 0.9183, 0.7544], ["O", 0.5259, 0.37, 0.63], ["O", 0.1228, 0.6771, 0.7308], ["O", 0.4653, 0.3979, 0.8582], ["O", 0.6781, 0.3343, 0.5757], ["Ca", 0.6653, 0.6749, 0.9433], ["Si", 0.7125, 0.0127, 0.6505], ["Ca", 0.209, 0.2321, 0.8781], ["O", 0.7953, 0.1692, 0.9659], ["Ca", 0.1386, 0.1933, 0.6458], ["O", 0.8611, 0.6921, 0.5745], ["O", 0.0848, 0.0005, 0.7853], ["O", 0.1533, 0.8204, 0.6833], ["Ca", 0.8155, 0.3163, 0.6616], ["N", 0.3306, 0.7106, 0.6921], ["O", 0.0214, 0.3777, 0.687], ["Ca", 0.9469, 0.8599, 0.8727], ["O", 0.5189, 0.5076, 0.575], ["O", 0.1399, 0.0103, 0.8985], ["Si", 0.6638, 0.8304, 0.8949], ["O", 0.7129, 0.9348, 0.7367], ["O", 0.0098, 0.9897, 0.9645], ["Ca", 0.5707, 0.7862, 0.7021], ["O", 0.3343, 0.6644, 0.5735], ["Ca", 0.6031, 0.1638, 0.9426], ["Ca", 0.9118, 0.4549, 0.8989], ["Si", 0.169, 0.0137, 0.5861], ["O", 0.5292, 0.6677, 0.9026], ["O", 0.2801, 0.7668, 0.8477], ["Si", 0.1377, 0.9629, 0.8132], ["O", 0.6753, 0.8493, 0.9665], ["Ca", 0.6952, 0.1309, 0.8755], ["O", 0.2755, 0.234, 0.683], ["O", 0.0234, 0.0049, 0.5723], ["Si", 0.7458, 0.0734, 0.7564], ["O", 0.7976, 0.7155, 0.6316], ["N", 0.8851, 0.0469, 0.6514], ["Ca", 0.7009, 0.5263, 0.6008], ["O", 0.7039, 0.3449, 0.6966], ["O", 0.5375, 0.5817, 0.6836], ["O", 0.1313, 0.9989, 0.6176], ["O", 0.1799, 0.8327, 0.9685], ["O", 0.81, 0.8379, 0.9089], ["O", 0.5011, 0.0131, 0.5741], ["Ca", 0.2597, 0.8856, 0.8865], ["Ca", 0.2842, 0.4599, 0.6868], ["Ca", 0.1818, 0.5225, 0.6026], ["O", 0.258, 0.7441, 0.6263], ["Ca", 0.4855, 0.8392, 0.5979], ["O", 0.2009, 0.1108, 0.8314], ["Ca", 0.3926, 0.8847, 0.6582], ["Ca", 0.0419, 0.6387, 0.8429], ["Si", 0.2366, 0.7777, 0.7081], ["Ca", 0.8465, 0.9129, 0.6033], ["Ca", 0.8517, 0.0389, 0.9413]]}, "structure_after_r2scan": {"lattice_angstrom": [[9.228, 5.328, 0.0], [-9.228, 5.328, 0.0], [0.0, 0.0, 50.577]], "sites_fractional": [["Si", 0.0009, 0.5014, 0.5426], ["Si", 0.1694, 0.8369, 0.5407], ["Si", 0.0031, 0.0016, 0.5395], ["Si", 0.1668, 0.3346, 0.5427], ["Si", 0.3358, 0.6665, 0.5415], ["Si", 0.3343, 0.1669, 0.5423], ["Si", 0.5041, 0.5025, 0.5429], ["Si", 0.6668, 0.8315, 0.5427], ["Si", 0.5019, 0.0017, 0.542], ["Si", 0.6695, 0.332, 0.5426], ["Si", 0.8388, 0.672, 0.5426], ["Si", 0.8358, 0.1599, 0.5424], ["C", 0.1678, 0.6682, 0.5301], ["C", 0.3356, 0.0017, 0.5292], ["C", 0.1693, 0.1698, 0.5292], ["C", 0.3358, 0.4996, 0.5298], ["C", 0.5019, 0.8346, 0.5297], ["C", 0.5023, 0.3335, 0.5307], ["C", 0.6695, 0.6672, 0.5301], ["C", 0.8342, 0.9959, 0.5291], ["C", 0.6702, 0.1667, 0.5299], ["C", 0.8344, 0.5016, 0.5304], ["C", 0.003, 0.8346, 0.5286], ["C", 0.0001, 0.3337, 0.5302], ["Si", 0.1666, 0.6669, 0.4922], ["Si", 0.3338, 0.0004, 0.492], ["Si", 0.1675, 0.1678, 0.492], ["Si", 0.3339, 0.4997, 0.4924], ["Si", 0.5005, 0.8336, 0.4923], ["Si", 0.5002, 0.3332, 0.4926], ["Si", 0.667, 0.6666, 0.4925], ["Si", 0.833, 0.9989, 0.4919], ["Si", 0.6675, 0.1668, 0.4924], ["Si", 0.8332, 0.5, 0.4926], ["Si", 0.0, 0.833, 0.4916], ["Si", 0.9998, 0.3334, 0.4926], ["C", 0.1667, 0.5, 0.4797], ["C", 0.3333, 0.8333, 0.4797], ["C", 0.1667, 1.0, 0.4797], ["C", 0.3333, 0.3333, 0.4797], ["C", 0.5, 0.6667, 0.4797], ["C", 0.5, 0.1667, 0.4797], ["C", 0.6667, 0.5, 0.4797], ["C", 0.8333, 0.8333, 0.4797], ["C", 0.6667, 1.0, 0.4797], ["C", 0.8333, 0.3333, 0.4797], ["C", 0.0, 0.6667, 0.4797], ["C", 0.0, 0.1667, 0.4797], ["Si", 0.1667, 0.5, 0.4423], ["Si", 0.3333, 0.8333, 0.4423], ["Si", 0.1667, 1.0, 0.4423], ["Si", 0.3333, 0.3333, 0.4423], ["Si", 0.5, 0.6667, 0.4423], ["Si", 0.5, 0.1667, 0.4423], ["Si", 0.6667, 0.5, 0.4423], ["Si", 0.8333, 0.8333, 0.4423], ["Si", 0.6667, 1.0, 0.4423], ["Si", 0.8333, 0.3333, 0.4423], ["Si", 0.0, 0.6667, 0.4423], ["Si", 0.0, 0.1667, 0.4423], ["C", 0.1667, 0.6667, 0.4298], ["C", 0.3333, 0.0, 0.4298], ["C", 0.1667, 0.1667, 0.4298], ["C", 0.3333, 0.5, 0.4298], ["C", 0.5, 0.8333, 0.4298], ["C", 0.5, 0.3333, 0.4298], ["C", 0.6667, 0.6667, 0.4298], ["C", 0.8333, 0.0, 0.4298], ["C", 0.6667, 0.1667, 0.4298], ["C", 0.8333, 0.5, 0.4298], ["C", 0.0, 0.8333, 0.4298], ["C", 0.0, 0.3333, 0.4298], ["Si", 0.1667, 0.6667, 0.3925], ["Si", 0.3333, 0.0, 0.3925], ["Si", 0.1667, 0.1667, 0.3925], ["Si", 0.3333, 0.5, 0.3925], ["Si", 0.5, 0.8333, 0.3925], ["Si", 0.5, 0.3333, 0.3925], ["Si", 0.6667, 0.6667, 0.3925], ["Si", 0.8333, 0.0, 0.3925], ["Si", 0.6667, 0.1667, 0.3925], ["Si", 0.8333, 0.5, 0.3925], ["Si", 0.0, 0.8333, 0.3925], ["Si", 0.0, 0.3333, 0.3925], ["C", 1.0, 0.5, 0.3801], ["C", 0.1667, 0.8333, 0.3801], ["C", 0.0, 0.0, 0.3801], ["C", 0.1667, 0.3333, 0.3801], ["C", 0.3333, 0.6667, 0.3801], ["C", 0.3333, 0.1667, 0.3801], ["C", 0.5, 0.5, 0.3801], ["C", 0.6667, 0.8333, 0.3801], ["C", 0.5, 1.0, 0.3801], ["C", 0.6667, 0.3333, 0.3801], ["C", 0.8333, 0.6667, 0.3801], ["C", 0.8333, 0.1667, 0.3801], ["Si", 1.0, 0.5, 0.3427], ["Si", 0.1667, 0.8333, 0.3427], ["Si", 0.0, 0.0, 0.3427], ["Si", 0.1667, 0.3333, 0.3427], ["Si", 0.3333, 0.6667, 0.3427], ["Si", 0.3333, 0.1667, 0.3427], ["Si", 0.5, 0.5, 0.3427], ["Si", 0.6667, 0.8333, 0.3427], ["Si", 0.5, 1.0, 0.3427], ["Si", 0.6667, 0.3333, 0.3427], ["Si", 0.8333, 0.6667, 0.3427], ["Si", 0.8333, 0.1667, 0.3427], ["C", 0.1667, 0.6667, 0.3302], ["C", 0.3333, 0.0, 0.3302], ["C", 0.1667, 0.1667, 0.3302], ["C", 0.3333, 0.5, 0.3302], ["C", 0.5, 0.8333, 0.3302], ["C", 0.5, 0.3333, 0.3302], ["C", 0.6667, 0.6667, 0.3302], ["C", 0.8333, 0.0, 0.3302], ["C", 0.6667, 0.1667, 0.3302], ["C", 0.8333, 0.5, 0.3302], ["C", 0.0, 0.8333, 0.3302], ["C", 0.0, 0.3333, 0.3302], ["H", 0.1667, 0.6667, 0.3091], ["H", 0.3333, 0.0, 0.3091], ["H", 0.1667, 0.1667, 0.3091], ["H", 0.3333, 0.5, 0.3091], ["H", 0.5, 0.8333, 0.3091], ["H", 0.5, 0.3333, 0.3091], ["H", 0.6667, 0.6667, 0.3091], ["H", 0.8333, 0.0, 0.3091], ["H", 0.6667, 0.1667, 0.3091], ["H", 0.8333, 0.5, 0.3091], ["H", 0.0, 0.8333, 0.3091], ["H", 0.0, 0.3333, 0.3091], ["Si", 0.9954, 0.4971, 1.0], ["Si", 0.1643, 0.8322, 0.0018], ["Si", 0.0018, 0.0004, 0.9974], ["Si", 0.1603, 0.3299, 0.9965], ["Si", 0.3303, 0.6643, 0.0018], ["Si", 0.3401, 0.1661, 0.9986], ["Si", 0.4937, 0.4981, 0.9988], ["Si", 0.6667, 0.8337, 0.999], ["Si", 0.4933, 0.9928, 0.0016], ["Si", 0.6656, 0.3379, 0.0022], ["Si", 0.834, 0.669, 0.0008], ["Si", 0.8254, 0.1669, 0.9975], ["C", 0.1627, 0.664, 0.0127], ["C", 0.3311, 0.9976, 0.0131], ["C", 0.1688, 0.1657, 0.0103], ["C", 0.3283, 0.4974, 0.0118], ["C", 0.4994, 0.8309, 0.0128], ["C", 0.4985, 0.335, 0.0124], ["C", 0.6639, 0.6658, 0.0118], ["C", 0.8343, 0.0027, 0.0105], ["C", 0.6599, 0.1648, 0.0118], ["C", 0.8334, 0.5012, 0.0138], ["C", 0.0001, 0.836, 0.0123], ["C", 0.9942, 0.3305, 0.0111], ["Si", 0.1653, 0.6654, 0.0501], ["Si", 0.3328, 0.0, 0.0501], ["Si", 0.167, 0.1664, 0.0485], ["Si", 0.3322, 0.499, 0.0493], ["Si", 0.5004, 0.8327, 0.05], ["Si", 0.4992, 0.3338, 0.0497], ["Si", 0.6657, 0.6663, 0.0493], ["Si", 0.8344, 0.0011, 0.0487], ["Si", 0.6655, 0.1661, 0.0497], ["Si", 0.8335, 0.5002, 0.0504], ["Si", 0.0002, 0.8346, 0.0498], ["Si", 0.9991, 0.3323, 0.0489], ["C", 0.1667, 0.5, 0.0621], ["C", 0.3333, 0.8333, 0.0621], ["C", 0.1667, 1.0, 0.0621], ["C", 0.3333, 0.3333, 0.0621], ["C", 0.5, 0.6667, 0.0621], ["C", 0.5, 0.1667, 0.0621], ["C", 0.6667, 0.5, 0.0621], ["C", 0.8333, 0.8333, 0.0621], ["C", 0.6667, 1.0, 0.0621], ["C", 0.8333, 0.3333, 0.0621], ["C", 0.0, 0.6667, 0.0621], ["C", 0.0, 0.1667, 0.0621], ["Si", 0.1667, 0.5, 0.0996], ["Si", 0.3333, 0.8333, 0.0996], ["Si", 0.1667, 1.0, 0.0996], ["Si", 0.3333, 0.3333, 0.0996], ["Si", 0.5, 0.6667, 0.0996], ["Si", 0.5, 0.1667, 0.0996], ["Si", 0.6667, 0.5, 0.0996], ["Si", 0.8333, 0.8333, 0.0996], ["Si", 0.6667, 1.0, 0.0996], ["Si", 0.8333, 0.3333, 0.0996], ["Si", 0.0, 0.6667, 0.0996], ["Si", 0.0, 0.1667, 0.0996], ["C", 0.1667, 0.6667, 0.112], ["C", 0.3333, 0.0, 0.112], ["C", 0.1667, 0.1667, 0.112], ["C", 0.3333, 0.5, 0.112], ["C", 0.5, 0.8333, 0.112], ["C", 0.5, 0.3333, 0.112], ["C", 0.6667, 0.6667, 0.112], ["C", 0.8333, 0.0, 0.112], ["C", 0.6667, 0.1667, 0.112], ["C", 0.8333, 0.5, 0.112], ["C", 0.0, 0.8333, 0.112], ["C", 0.0, 0.3333, 0.112], ["Si", 0.1667, 0.6667, 0.1494], ["Si", 0.3333, 0.0, 0.1494], ["Si", 0.1667, 0.1667, 0.1494], ["Si", 0.3333, 0.5, 0.1494], ["Si", 0.5, 0.8333, 0.1494], ["Si", 0.5, 0.3333, 0.1494], ["Si", 0.6667, 0.6667, 0.1494], ["Si", 0.8333, 0.0, 0.1494], ["Si", 0.6667, 0.1667, 0.1494], ["Si", 0.8333, 0.5, 0.1494], ["Si", 0.0, 0.8333, 0.1494], ["Si", 0.0, 0.3333, 0.1494], ["C", 1.0, 0.5, 0.1617], ["C", 0.1667, 0.8333, 0.1617], ["C", 0.0, 0.0, 0.1617], ["C", 0.1667, 0.3333, 0.1617], ["C", 0.3333, 0.6667, 0.1617], ["C", 0.3333, 0.1667, 0.1617], ["C", 0.5, 0.5, 0.1617], ["C", 0.6667, 0.8333, 0.1617], ["C", 0.5, 1.0, 0.1617], ["C", 0.6667, 0.3333, 0.1617], ["C", 0.8333, 0.6667, 0.1617], ["C", 0.8333, 0.1667, 0.1617], ["Si", 1.0, 0.5, 0.1991], ["Si", 0.1667, 0.8333, 0.1991], ["Si", 0.0, 0.0, 0.1991], ["Si", 0.1667, 0.3333, 0.1991], ["Si", 0.3333, 0.6667, 0.1991], ["Si", 0.3333, 0.1667, 0.1991], ["Si", 0.5, 0.5, 0.1991], ["Si", 0.6667, 0.8333, 0.1991], ["Si", 0.5, 1.0, 0.1991], ["Si", 0.6667, 0.3333, 0.1991], ["Si", 0.8333, 0.6667, 0.1991], ["Si", 0.8333, 0.1667, 0.1991], ["C", 0.1667, 0.6667, 0.2116], ["C", 0.3333, 0.0, 0.2116], ["C", 0.1667, 0.1667, 0.2116], ["C", 0.3333, 0.5, 0.2116], ["C", 0.5, 0.8333, 0.2116], ["C", 0.5, 0.3333, 0.2116], ["C", 0.6667, 0.6667, 0.2116], ["C", 0.8333, 0.0, 0.2116], ["C", 0.6667, 0.1667, 0.2116], ["C", 0.8333, 0.5, 0.2116], ["C", 0.0, 0.8333, 0.2116], ["C", 0.0, 0.3333, 0.2116], ["H", 0.1667, 0.6667, 0.2328], ["H", 0.3333, 0.0, 0.2328], ["H", 0.1667, 0.1667, 0.2328], ["H", 0.3333, 0.5, 0.2328], ["H", 0.5, 0.8333, 0.2328], ["H", 0.5, 0.3333, 0.2328], ["H", 0.6667, 0.6667, 0.2328], ["H", 0.8333, 0.0, 0.2328], ["H", 0.6667, 0.1667, 0.2328], ["H", 0.8333, 0.5, 0.2328], ["H", 0.0, 0.8333, 0.2328], ["H", 0.0, 0.3333, 0.2328], ["O", 0.8395, 0.1386, 0.574], ["Si", 0.9657, 0.2641, 0.855], ["O", 0.6522, 0.0079, 0.6821], ["Ca", 0.8436, 0.2993, 0.5973], ["O", 0.6853, 0.3624, 0.9692], ["O", 0.6975, 0.8111, 0.862], ["Ca", 0.5038, 0.1614, 0.6026], ["Ca", 0.3118, 0.5078, 0.9396], ["O", 0.3385, 0.9153, 0.7235], ["Ca", 0.0284, 0.6897, 0.6053], ["Ca", 0.1281, 0.5541, 0.6573], ["N", 0.8456, 0.6643, 0.9674], ["Ca", 0.0177, 0.8216, 0.9359], ["Ca", 0.199, 0.0165, 0.7076], ["N", 0.1519, 0.327, 0.9635], ["O", 0.9406, 0.2286, 0.8864], ["O", 0.4452, 0.7895, 0.8044], ["Ca", 0.5372, 0.3891, 0.8998], ["Ca", 0.5161, 0.3455, 0.6756], ["Ca", 0.6729, 0.9202, 0.8238], ["N", 0.3184, 0.1518, 0.577], ["O", 0.8323, 0.1833, 0.7374], ["Si", 0.372, 0.8366, 0.8282], ["Ca", 0.5885, 0.1002, 0.7179], ["O", 0.0124, 0.6559, 0.8796], ["Ca", 0.3655, 0.5076, 0.867], ["O", 0.6278, 0.235, 0.9001], ["N", 0.4893, 0.9872, 0.8443], ["O", 0.6627, 0.8272, 0.575], ["Si", 0.3204, 0.8217, 0.956], ["O", 0.5735, 0.8269, 0.6423], ["Ca", 0.8978, 0.0954, 0.6995], ["O", 0.3691, 0.1622, 0.9669], ["Ca", 0.5417, 0.5992, 0.6418], ["O", 0.9722, 0.4982, 0.9668], ["O", 0.7971, 0.5055, 0.9258], ["O", 0.2509, 0.8652, 0.8078], ["O", 0.9342, 0.4639, 0.6314], ["O", 0.5895, 0.0366, 0.7627], ["O", 0.0014, 0.5071, 0.5754], ["O", 0.9, 0.3701, 0.8491], ["O", 0.9686, 0.9351, 0.7104], ["O", 0.4817, 0.4967, 0.9665], ["O", 0.8739, 0.1134, 0.8378], ["Ca", 0.209, 0.1795, 0.943], ["Ca", 0.3656, 0.8554, 0.7683], ["Ca", 0.9209, 0.4154, 0.7207], ["O", 0.3035, 0.3428, 0.9074], ["Si", 0.8298, 0.5088, 0.957], ["O", 0.1343, 0.3241, 0.8455], ["Ca", 0.9314, 0.829, 0.6642], ["O", 0.6458, 0.9239, 0.9067], ["Ca", 0.0445, 0.1427, 0.8092], ["O", 0.2517, 0.4273, 0.6392], ["O", 0.8335, 0.024, 0.7806], ["O", 0.467, 0.962, 0.9681], ["O", 0.9899, 0.7838, 0.8274], ["O", 0.3239, 0.6814, 0.9685], ["O", 0.6603, 0.1005, 0.6334], ["O", 0.1647, 0.8582, 0.5744], ["Ca", 0.3406, 0.3463, 0.5996], ["Ca", 0.4425, 0.175, 0.8372], ["O", 0.3024, 0.8097, 0.925], ["O", 0.1677, 0.3389, 0.5752], ["Ca", 0.9004, 0.8823, 0.7526], ["O", 0.5168, 0.3581, 0.6305], ["O", 0.1001, 0.6486, 0.7284], ["O", 0.435, 0.3431, 0.8593], ["O", 0.673, 0.3282, 0.5759], ["Ca", 0.6623, 0.6602, 0.9443], ["Si", 0.7022, 0.9911, 0.6508], ["Ca", 0.1903, 0.1813, 0.8762], ["O", 0.7921, 0.1616, 0.9657], ["Ca", 0.1284, 0.1789, 0.6456], ["O", 0.8558, 0.6889, 0.5751], ["O", 0.0777, 0.9542, 0.7837], ["O", 0.1586, 0.8157, 0.6832], ["Ca", 0.8048, 0.2946, 0.6616], ["N", 0.3196, 0.6863, 0.692], ["O", 0.0107, 0.3483, 0.6872], ["Ca", 0.9346, 0.8137, 0.8717], ["O", 0.5121, 0.5023, 0.5756], ["O", 0.1355, 0.9711, 0.8961], ["Si", 0.6677, 0.7965, 0.894], ["O", 0.703, 0.9009, 0.7363], ["O", 0.0056, 0.9899, 0.9643], ["Ca", 0.5606, 0.7648, 0.7004], ["O", 0.3345, 0.6643, 0.5736], ["Ca", 0.5915, 0.1648, 0.9442], ["Ca", 0.8843, 0.421, 0.8955], ["Si", 0.1647, 0.0051, 0.5861], ["O", 0.5356, 0.6307, 0.901], ["O", 0.2717, 0.7003, 0.8477], ["Si", 0.1237, 0.9139, 0.8119], ["O", 0.6685, 0.8359, 0.9669], ["Ca", 0.6708, 0.0856, 0.8774], ["O", 0.2654, 0.2122, 0.6832], ["O", 0.0215, 0.0012, 0.5726], ["Si", 0.7398, 0.0386, 0.7564], ["O", 0.7885, 0.6986, 0.6323], ["N", 0.8752, 0.0263, 0.6517], ["Ca", 0.6936, 0.5167, 0.6], ["O", 0.6908, 0.3148, 0.6976], ["O", 0.5218, 0.5534, 0.6844], ["O", 0.1247, 0.9861, 0.6178], ["O", 0.1811, 0.8295, 0.9684], ["O", 0.8132, 0.8132, 0.9097], ["O", 0.4985, 0.0068, 0.5743], ["Ca", 0.249, 0.8397, 0.8852], ["Ca", 0.2737, 0.4358, 0.6879], ["Ca", 0.1799, 0.515, 0.6004], ["O", 0.2476, 0.7274, 0.6263], ["Ca", 0.4888, 0.8355, 0.5977], ["O", 0.1939, 0.0645, 0.8295], ["Ca", 0.3785, 0.8658, 0.6577], ["Ca", 0.0344, 0.6013, 0.8393], ["Si", 0.2258, 0.7547, 0.7077], ["Ca", 0.842, 0.8915, 0.602], ["Ca", 0.8278, 0.0164, 0.9411]]}, "definitions": "The barrier for holes is the channel's valence edge less the insulator's, and that for electrons is the insulator's conduction edge less the channel's. By our own rule, the glass's valence edge passes over one filled level for every 20 anions, which in oxides usually puts it 0.2 to 0.7 eV under the highest, and with nitrogen can put it further. Its conduction edge passes over up to as many empty levels that are spread over fewer than ten atoms.", "notes_on_the_results": {"known_limit": "Against 12 measured cases on GaN and SiC, ten of this method's conduction edges were within about 0.8 eV, as often high as low. MgO's was about 3 eV too low, and that of an oxide of Al and Ti 1.5 eV too high. So a change in the barrier for electrons between insulators was no better than predicting none. "}, "run_times": ["r²SCAN and HSE06 on the channel's crystal (8 atoms): 8 s on 16 vCPUs (Intel Xeon).", "melt, quench and vibrations of the glass with PET-MAD, 6 runs (116 atoms): 1,900 to 2,046 s each on 4 vCPUs (AMD EPYC).", "r²SCAN relaxation of the glass in the DFT code, 6 runs (116 atoms): 122 to 689 s each on 16 vCPUs (AMD EPYC, Intel Xeon).", "levels of the glass in the DFT code, once with HSE06 and twice with dielectric-dependent PBE0, 6 runs (116 atoms): 315 to 653 s each on 16 vCPUs (AMD EPYC, Intel Xeon).", "melt and quench of the insulator on the channel with PET-MAD, 10 runs (287 atoms): 526 to 1,738 s each on 16 vCPUs (AMD EPYC, Intel Xeon).", "r²SCAN relaxation of the stack in the DFT code, 10 runs (383 atoms): 188 to 873 s each on 16 vCPUs (AMD EPYC, Intel Xeon)."]}